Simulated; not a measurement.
{"formula": "Ag2Zr(PO4)2", "space_group": "P-3", "property": "orbital make-up of the electronic states", "method": {"name": "r²SCAN, with Löwdin's projections of the states", "program": "our DFT code", "known_error": "In our tests on 61 crystals, our DFT code and VASP agreed within 0.05 eV on a centre and 1 point on a share nine times in ten, but another choice of orbitals often changes a share by 10 to 60% of itself, and typically moves a centre by 0.1 eV, or by 0.3 for an early metal's d and 0.7 for a metal's p."}, "notes": ["Our DFT code projects the states on free atoms' orbitals, made orthogonal by Löwdin's method, and our own script averages over energy, so counts and shares are approximate.", "A shell's centre is the mean energy of the middle 80% of its filled states, over all its element's atoms, and its marks are the means around their 10% and 90% points. Its count includes its share of the bonds, so a formally empty shell has one too.", "What a shell has below the lowest energy that is counted, as in the 2s bands of N, O and F, is left out, so its count can be short.", "Energies are from the valence-band top, and states are counted down to −12 eV. A shell may have gaps between its marks, so its centre is a mean and needn't be a level. Weight in a distant band can pull a mark far out, and the centre too.", "The shares of the highest filled and the lowest empty state are means over any states that are degenerate with them. Those within 0.3 eV can differ, since a flatter band nearby can outweigh that state.", "The remaining notes are on the crystal's structure and ground state.", "r²SCAN puts Cu's and Ag's filled d levels too high, so such a compound's gap is typically 0.8 to 1.5 eV too narrow, and can close."], "caution": "Some of these results are doubtful; see the notes after them.", "values": {"filled_shells": {"Ag 4d": {"electrons_per_atom": 9.9, "centre_eV": -0.88, "lower_mark_eV": -2.5, "upper_mark_eV": -0.2}, "Zr 4d": {"electrons_per_atom": 1.7, "centre_eV": -4.74, "lower_mark_eV": -8.0, "upper_mark_eV": -1.5}, "P 3p": {"electrons_per_atom": 1.1, "centre_eV": -5.75, "lower_mark_eV": -6.8, "upper_mark_eV": -2.9}, "O 2p": {"electrons_per_atom": 5.0, "centre_eV": -3.5, "lower_mark_eV": -6.8, "upper_mark_eV": -0.9}}, "shares_within_0.3_eV_of_the_valence_band_top_percent": {"Ag 4d": 61, "O 2p": 36, "Zr 4d": 1, "the rest": 2}, "shares_within_0.3_eV_of_the_conduction_band_bottom_percent": {"O 2p": 7, "Zr 4d": 3, "Ag 4d": 2, "P 3p": 1, "the rest": 87}, "shares_of_the_highest_filled_state_percent": {"Ag 4d": 54, "O 2p": 44, "the rest": 2}, "shares_of_the_lowest_empty_state_percent": {"O 2p": 5, "Ag 4d": 3, "Zr 4d": 2, "P 3p": 1, "the rest": 90}}, "structure": {"cell": {"a": 5.044, "c": 8.418}, "sites": [["Ag", "2d", "1/3", "2/3", 0.3471], ["Zr", "1a", 0, 0, 0], ["P", "2d", "1/3", "2/3", 0.7886], ["O", "2d", "1/3", "2/3", 0.6105], ["O", "6g", 0.0654, 0.3631, 0.8544]], "relaxed_in": "r²SCAN", "starting_structure": "a calculated one, made by putting other elements into a structure from the Materials Project or the Crystallography Open Database and relaxing it with the learned potential PET-OMat"}, "ground_state": {"method": "r²SCAN", "program": "our DFT code", "energy_above_hull_meV_per_atom": 51, "magnetic_order": "none"}, "notes_on_the_results": {"notes": ["The rest of the states lies in shells that aren't named, such as most elements' outer s, or in no orbital, as between the atoms. At the conduction-band bottom it is so large that the named shells are a poor description. Most metals' empty p shells aren't projected on, so their neighbours' counts and shares take in part of that weight."]}, "run_times": {"this_property": ["Our DFT code, r²SCAN single point with density of states (13 atoms, 108 k-points, 1,183-point k-mesh for the density of states): 13 s on 16 vCPUs (AMD EPYC)."]}}